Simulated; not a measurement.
{"material": "Ag on BeTe(001)", "family": "semiconductors under one contact", "design": {"semiconductor": "BeTe", "face": "(001)", "contact": "Ag"}, "name": "Ag on BeTe(001)", "semiconductor": "BeTe", "semiconductor_face": "(001)", "contact": "Ag", "contact_structure": "fcc", "contact_space_group": "Fm-3m", "spin": "none, so any magnetic order is left out", "terminating_element": null, "segregated_element": null, "method": "Periodic cells of alternating semiconductor and contact, each with two interfaces and its own orientation of the contact, which takes the strain. The learned potential PET-MAD chose each cell's endings and arrangement. Our DFT code then relaxed all but the semiconductor's middle in r²SCAN (PAW, 480 eV). A barrier joins r²SCAN's Fermi level to the bulk's HSE06 band edges through the electrostatic potential in that middle, with spin–orbit coupling in the valence edge. It and the interface energy are means of the cell's two interfaces. The interface energy is against the bulk semiconductor and the strained contact, whose strain energy is the learned potential's, at the chemical potentials given, which are in the middle of any range that is left free, and against the pure element for any added atoms. That with no reservoir has each cell at the potentials that favour it least, of those that the two crystals allow. A relaxation has settled once its forces are under 0.12 eV/Å and the next step promises under 0.03 eV, or once they are under 0.35 eV/Å and two steps have gained under 0.03 eV.", "check_against_measurements": {"summary": "The calculated electron barriers were compared with 84 published values, for cleanly laid metals and a few silicides on 16 semiconductors, and their difference between two semiconductors under one contact was 0.42 eV off (root mean square), or 0.38 eV without two partly finished cases. Diamond, SiC, GaN and ZnO were then set aside, as their barriers had been 0.6 to 1.2 eV off in separate checks of changing the contact, and on the other eleven it was 0.30 eV off, against 0.58 eV for predicting none, with barriers that were 0.16 eV too low on average, and nearly 0.4 eV on ZnS, ZnTe and CdTe. The difference between two contacts on one III–V crystal was worse than predicting none, and so was that between two nitrides or other such compounds on Si or Ge. On Ge, counting a later comparison, six of the seven contacts that were calculated under 0.35 eV measure 0.49 to 0.60. The ordered alloys, InAs, GaSb, AlSb, AlP, BP, BAs, BeTe, CdSe, the polar faces of CdS, compound contacts on any of these but Si and Ge, hole barriers, interface energies and the effect of changing the face are unchecked.", "properties": {"electron barrier": {"bar": "missed, with an error in a change of 0.42 eV, against a bar of 0.40 and 1.50 for predicting no change, once two partly finished cases are counted", "least_change_taken_as_resolved": "0.45 eV"}}, "failed": {"a barrier's change between two contacts on one III–V crystal": "an error in a change of 0.22 eV, against a bar of 0.40 and 0.17 for predicting no change", "a barrier's change between two nitrides or other such compounds on Si or Ge": "an error in a change of 0.36 eV, against a bar of 0.40 and 0.26 for predicting no change"}}, "notes": ["every interface is clean and at 0 K; the search lets the outer 3 to 4 Å of each crystal mix, which for a reactive metal can take up most or all of the contact, as that may be only 11 Å thick", "the search is short and can miss the lowest arrangement, and the barriers have no image lowering or band bending", "the k-mesh is shifted to leave out the zone's centre, so states at a band's very edge aren't sampled; a negative barrier means that the Fermi level lies in the band, and its size is rough", "VASP supplied the band edges' small steps from the k-mesh to the true extrema, and the spin–orbit shift"], "caution": "Some of these results are doubtful; see the notes after them.", "electron_barrier_eV": 1.95, "hole_barrier_eV": 0.46, "hse06_band_gap_eV": 2.41, "interface_energy_J_per_m2": 0.75, "interface_energy_with_no_reservoir_J_per_m2": 0.99, "values_are": "means over the cells", "cells_without_a_result": 0, "barrier_standard_error_eV": 0.07, "barrier_standard_error_is": "from the 0.14 eV by which such a contact's cells usually scatter", "chemical_potentials_against_the_elements_eV": {"Be": -0.47, "Te": -0.47, "Ag": 0.0}, "cells": [{"contact_face": "(100)", "contact_strains_percent": [-2.5, -2.5], "area_angstrom2": 64.1, "formula": "Ag56Be32Te36", "electron_barrier_eV": 1.88, "hole_barrier_eV": 0.53, "interface_energy_J_per_m2": 0.64, "k_mesh": [4, 4, 1], "largest_force_eV_per_angstrom": 0.072, "relaxation_settled": true, "thickest_mixed_layer_angstrom": 0.0, "contact_atoms": 56, "contact_atoms_over_3.6_angstrom_from_the_semiconductors": 40, "structure_from_the_learned_potential": {"lattice_angstrom": [[8.005, 0.0, 0.0], [0.0, 8.005, 0.0], [3.997, -4.004, 39.874]], "species": ["Ag", "Ag", "Ag", "Ag", "Ag", "Ag", "Ag", "Ag", "Ag", "Ag", "Ag", "Ag", "Ag", "Ag", "Ag", "Ag", "Te", "Te", "Te", "Te", "Be", "Be", "Be", "Be", "Te", "Te", "Te", "Te", "Be", "Be", "Be", "Be", "Te", "Te", "Te", "Te", "Be", "Be", "Be", "Be", "Te", "Te", "Te", "Te", "Be", "Be", "Be", "Be", "Te", "Te", "Te", "Te", "Be", "Be", "Be", "Be", "Te", "Te", "Te", "Te", "Be", "Be", "Be", "Be", "Te", "Te", "Te", "Te", "Be", "Be", "Be", "Be", "Te", "Te", "Te", "Te", "Be", "Be", "Be", "Be", "Te", "Te", "Te", "Te", "Ag", "Ag", "Ag", "Ag", "Ag", "Ag", "Ag", "Ag", "Ag", "Ag", "Ag", "Ag", "Ag", "Ag", "Ag", "Ag", "Ag", "Ag", "Ag", "Ag", "Ag", "Ag", "Ag", "Ag", "Ag", "Ag", "Ag", "Ag", "Ag", "Ag", "Ag", "Ag", "Ag", "Ag", "Ag", "Ag", "Ag", "Ag", "Ag", "Ag"], "cartesian_positions_angstrom": [[4.011, 5.996, -15.67], [0.008, 1.994, -15.67], [0.008, 5.996, -15.669], [6.012, 3.994, -15.668], [2.009, 7.996, -15.668], [4.01, 1.993, -15.669], [6.012, 7.997, -15.666], [2.01, 3.994, -15.665], [6.009, 5.99, -13.63], [2.008, 6.0, -13.63], [6.011, 1.998, -13.63], [2.007, 1.987, -13.629], [0.012, 3.994, -13.42], [4.015, 7.996, -13.42], [4.004, 3.993, -13.42], [8.007, 7.995, -13.419], [4.005, 5.996, -11.337], [8.007, 5.995, -11.337], [4.005, 1.993, -11.337], [8.007, 1.993, -11.337], [2.003, 6.004, -9.914], [6.005, 2.004, -9.914], [6.005, 6.004, -9.914], [2.003, 2.003, -9.914], [6.007, -0.0, -8.5], [2.005, 8.005, -8.499], [6.007, 4.003, -8.496], [2.004, 4.002, -8.496], [8.007, 4.003, -7.075], [4.005, 8.005, -7.079], [0.002, 0.001, -7.08], [4.005, 4.003, -7.076], [4.004, 6.004, -5.663], [4.003, 1.999, -5.663], [0.001, 6.005, -5.662], [0.001, 1.998, -5.663], [6.004, 2.001, -4.245], [6.004, 6.004, -4.245], [2.001, 2.001, -4.245], [2.001, 6.004, -4.245], [6.004, 4.002, -2.83], [6.004, 8.005, -2.83], [2.001, 4.002, -2.83], [2.001, 8.005, -2.83], [0.0, 0.0, -1.415], [0.0, 4.002, -1.415], [4.002, 0.0, -1.415], [4.002, 4.002, -1.415], [0.0, 2.001, 0.0], [0.0, 6.004, 0.0], [4.002, 2.001, 0.0], [4.002, 6.004, 0.0], [2.001, 6.004, 1.415], [2.001, 2.001, 1.415], [6.004, 6.004, 1.415], [6.004, 2.001, 1.415], [2.001, 8.005, 2.83], [2.001, 4.002, 2.83], [6.004, 8.005, 2.83], [6.004, 4.002, 2.83], [4.002, 4.002, 4.245], [4.002, 0.0, 4.245], [8.005, 4.002, 4.245], [8.005, 0.0, 4.245], [4.001, 6.002, 5.661], [4.001, 2.0, 5.661], [-0.001, 6.002, 5.661], [-0.002, 2.0, 5.661], [6.001, 6.004, 7.077], [1.999, 6.004, 7.077], [1.999, 2.001, 7.077], [6.001, 2.001, 7.077], [1.998, -0.001, 8.495], [6.0, -0.001, 8.495], [1.998, 4.001, 8.494], [6.0, 4.001, 8.495], [8.0, -0.003, 9.912], [8.0, 4.0, 9.912], [3.998, -0.003, 9.912], [3.998, 4.0, 9.912], [8.0, 1.998, 11.331], [3.998, 6.0, 11.331], [8.0, 6.0, 11.331], [3.998, 1.998, 11.331], [5.999, 5.986, 13.414], [1.996, 1.984, 13.415], [6.0, 1.994, 13.415], [1.997, 5.996, 13.415], [7.996, 7.991, 13.624], [0.001, 3.99, 13.624], [4.004, -0.012, 13.624], [3.994, 3.989, 13.624], [2.0, -0.01, 15.66], [6.003, 3.992, 15.66], [6.002, 7.991, 15.663], [2.0, 3.988, 15.663], [8.003, 1.989, 15.665], [4.0, 5.991, 15.665], [0.002, 5.991, 15.665], [4.004, 1.989, 15.665], [6.004, 5.992, 17.805], [4.003, 3.991, 17.803], [6.004, 1.99, 17.804], [4.003, -0.012, 17.804], [2.002, 5.992, 17.804], [8.005, 3.991, 17.804], [2.002, 1.99, 17.805], [8.006, -0.011, 17.803], [4.004, 5.993, 19.934], [2.003, 3.992, 19.934], [4.004, 1.99, 19.934], [2.003, -0.011, 19.934], [8.006, 5.993, 19.934], [6.005, 3.991, 19.934], [8.006, 1.99, 19.934], [6.005, -0.011, 19.934], [2.004, 5.993, 22.065], [8.008, 3.992, 22.064], [2.004, 1.991, 22.065], [8.007, -0.01, 22.064], [6.006, 5.993, 22.065], [4.005, 3.992, 22.064], [6.006, 1.99, 22.065], [4.005, -0.01, 22.064]]}, "structure_relaxed_in_r2scan": {"lattice_angstrom": [[8.005, 0.0, 0.0], [0.0, 8.005, 0.0], [3.997, -4.004, 39.874]], "species": ["Ag", "Ag", "Ag", "Ag", "Ag", "Ag", "Ag", "Ag", "Ag", "Ag", "Ag", "Ag", "Ag", "Ag", "Ag", "Ag", "Te", "Te", "Te", "Te", "Be", "Be", "Be", "Be", "Te", "Te", "Te", "Te", "Be", "Be", "Be", "Be", "Te", "Te", "Te", "Te", "Be", "Be", "Be", "Be", "Te", "Te", "Te", "Te", "Be", "Be", "Be", "Be", "Te", "Te", "Te", "Te", "Be", "Be", "Be", "Be", "Te", "Te", "Te", "Te", "Be", "Be", "Be", "Be", "Te", "Te", "Te", "Te", "Be", "Be", "Be", "Be", "Te", "Te", "Te", "Te", "Be", "Be", "Be", "Be", "Te", "Te", "Te", "Te", "Ag", "Ag", "Ag", "Ag", "Ag", "Ag", "Ag", "Ag", "Ag", "Ag", "Ag", "Ag", "Ag", "Ag", "Ag", "Ag", "Ag", "Ag", "Ag", "Ag", "Ag", "Ag", "Ag", "Ag", "Ag", "Ag", "Ag", "Ag", "Ag", "Ag", "Ag", "Ag", "Ag", "Ag", "Ag", "Ag", "Ag", "Ag", "Ag", "Ag"], "cartesian_positions_angstrom": [[4.011, 5.996, -15.67], [0.008, 1.994, -15.67], [0.008, 5.996, -15.669], [6.012, 3.994, -15.668], [2.009, 7.996, -15.668], [4.01, 1.993, -15.669], [6.012, 7.997, -15.666], [2.01, 3.994, -15.665], [6.009, 5.99, -13.63], [2.008, 6.0, -13.63], [6.011, 1.998, -13.63], [2.007, 1.987, -13.629], [0.012, 3.994, -13.42], [4.015, 7.996, -13.42], [4.004, 3.993, -13.42], [8.007, 7.995, -13.419], [4.005, 5.996, -11.337], [8.007, 5.995, -11.337], [4.005, 1.993, -11.337], [8.007, 1.993, -11.337], [2.003, 6.004, -9.914], [6.005, 2.004, -9.914], [6.005, 6.004, -9.914], [2.003, 2.003, -9.914], [6.007, -0.0, -8.5], [2.005, 8.005, -8.499], [6.007, 4.003, -8.496], [2.004, 4.002, -8.496], [8.007, 4.003, -7.075], [4.005, 8.005, -7.079], [0.002, 0.001, -7.08], [4.005, 4.003, -7.076], [4.004, 6.004, -5.663], [4.003, 1.999, -5.663], [0.001, 6.005, -5.662], [0.001, 1.998, -5.663], [6.004, 2.001, -4.245], [6.004, 6.004, -4.245], [2.001, 2.001, -4.245], [2.001, 6.004, -4.245], [6.004, 4.002, -2.83], [6.004, 8.005, -2.83], [2.001, 4.002, -2.83], [2.001, 8.005, -2.83], [0.0, 0.0, -1.415], [0.0, 4.002, -1.415], [4.002, 0.0, -1.415], [4.002, 4.002, -1.415], [0.0, 2.001, 0.0], [0.0, 6.004, 0.0], [4.002, 2.001, 0.0], [4.002, 6.004, 0.0], [2.001, 6.004, 1.415], [2.001, 2.001, 1.415], [6.004, 6.004, 1.415], [6.004, 2.001, 1.415], [2.001, 8.005, 2.83], [2.001, 4.002, 2.83], [6.004, 8.005, 2.83], [6.004, 4.002, 2.83], [4.002, 4.002, 4.245], [4.002, 0.0, 4.245], [8.005, 4.002, 4.245], [8.005, 0.0, 4.245], [4.001, 6.002, 5.661], [4.001, 2.0, 5.661], [-0.001, 6.002, 5.661], [-0.002, 2.0, 5.661], [6.001, 6.004, 7.077], [1.999, 6.004, 7.077], [1.999, 2.001, 7.077], [6.001, 2.001, 7.077], [1.998, -0.001, 8.495], [6.0, -0.001, 8.495], [1.998, 4.001, 8.494], [6.0, 4.001, 8.495], [8.0, -0.003, 9.912], [8.0, 4.0, 9.912], [3.998, -0.003, 9.912], [3.998, 4.0, 9.912], [8.0, 1.998, 11.331], [3.998, 6.0, 11.331], [8.0, 6.0, 11.331], [3.998, 1.998, 11.331], [5.999, 5.986, 13.414], [1.996, 1.984, 13.415], [6.0, 1.994, 13.415], [1.997, 5.996, 13.415], [7.996, 7.991, 13.624], [0.001, 3.99, 13.624], [4.004, -0.012, 13.624], [3.994, 3.989, 13.624], [2.0, -0.01, 15.66], [6.003, 3.992, 15.66], [6.002, 7.991, 15.663], [2.0, 3.988, 15.663], [8.003, 1.989, 15.665], [4.0, 5.991, 15.665], [0.002, 5.991, 15.665], [4.004, 1.989, 15.665], [6.004, 5.992, 17.805], [4.003, 3.991, 17.803], [6.004, 1.99, 17.804], [4.003, -0.012, 17.804], [2.002, 5.992, 17.804], [8.005, 3.991, 17.804], [2.002, 1.99, 17.805], [8.006, -0.011, 17.803], [4.004, 5.993, 19.934], [2.003, 3.992, 19.934], [4.004, 1.99, 19.934], [2.003, -0.011, 19.934], [8.006, 5.993, 19.934], [6.005, 3.991, 19.934], [8.006, 1.99, 19.934], [6.005, -0.011, 19.934], [2.004, 5.993, 22.065], [8.008, 3.992, 22.064], [2.004, 1.991, 22.065], [8.007, -0.01, 22.064], [6.006, 5.993, 22.065], [4.005, 3.992, 22.064], [6.006, 1.99, 22.065], [4.005, -0.01, 22.064]]}}, {"contact_face": "(100)", "contact_strains_percent": [2.8, 2.8], "area_angstrom2": 80.1, "formula": "Ag63Be40Te45", "electron_barrier_eV": 1.98, "hole_barrier_eV": 0.42, "interface_energy_J_per_m2": 0.8, "k_mesh": [4, 4, 1], "largest_force_eV_per_angstrom": 0.02, "relaxation_settled": true, "thickest_mixed_layer_angstrom": 0.0, "contact_atoms": 63, "contact_atoms_over_3.6_angstrom_from_the_semiconductors": 45, "structure_from_the_learned_potential": {"lattice_angstrom": [[4.002, 8.005, 0.0], [-8.005, 4.002, 0.0], [-0.61, 4.777, 39.248]], "species": ["Ag", "Ag", "Ag", "Ag", "Ag", "Ag", "Ag", "Ag", "Ag", "Ag", "Ag", "Ag", "Ag", "Ag", "Ag", "Ag", "Ag", "Ag", "Te", "Te", "Te", "Te", "Te", "Be", "Be", "Be", "Be", "Be", "Te", "Te", "Te", "Te", "Te", "Be", "Be", "Be", "Be", "Be", "Te", "Te", "Te", "Te", "Te", "Be", "Be", "Be", "Be", "Be", "Te", "Te", "Te", "Te", "Te", "Be", "Be", "Be", "Be", "Be", "Te", "Te", "Te", "Te", "Te", "Be", "Be", "Be", "Be", "Be", "Te", "Te", "Te", "Te", "Te", "Be", "Be", "Be", "Be", "Be", "Te", "Te", "Te", "Te", "Te", "Be", "Be", "Be", "Be", "Be", "Te", "Te", "Te", "Te", "Te", "Be", "Be", "Be", "Be", "Be", "Te", "Te", "Te", "Te", "Te", "Ag", "Ag", "Ag", "Ag", "Ag", "Ag", "Ag", "Ag", "Ag", "Ag", "Ag", "Ag", "Ag", "Ag", "Ag", "Ag", "Ag", "Ag", "Ag", "Ag", "Ag", "Ag", "Ag", "Ag", "Ag", "Ag", "Ag", "Ag", "Ag", "Ag", "Ag", "Ag", "Ag", "Ag", "Ag", "Ag", "Ag", "Ag", "Ag", "Ag", "Ag", "Ag", "Ag", "Ag", "Ag"], "cartesian_positions_angstrom": [[-3.313, 3.296, -15.675], [0.632, 4.646, -15.67], [-0.774, 8.633, -15.677], [-4.703, 7.293, -15.667], [1.984, 7.347, -15.656], [-6.053, 4.587, -15.655], [-0.7, 1.953, -15.64], [-3.381, 9.978, -15.638], [-2.044, 5.965, -15.628], [-0.071, 6.777, -13.75], [-6.63, 6.639, -13.748], [2.554, 5.311, -13.727], [-4.014, 5.137, -13.73], [1.311, 9.311, -13.713], [-1.396, 10.61, -13.711], [-1.243, 3.988, -13.539], [-2.842, 7.948, -13.525], [3.971, 7.987, -13.516], [-4.001, 10.039, -11.394], [-0.002, 1.953, -11.383], [-4.0, 2.017, -11.336], [-3.949, 6.225, -11.275], [-0.042, 5.767, -11.268], [-5.991, 6.036, -9.951], [1.991, 5.973, -9.949], [-1.992, 9.977, -9.942], [-2.01, 2.029, -9.938], [-1.997, 6.0, -9.876], [-6.0, 4.005, -8.535], [2.002, 8.002, -8.534], [2.005, 4.002, -8.473], [-1.988, 8.014, -8.472], [-2.009, 3.991, -8.468], [4.004, 8.006, -7.109], [-4.017, 3.992, -7.083], [0.018, 8.015, -7.083], [-3.995, 8.002, -7.069], [-0.002, 4.006, -7.068], [0.001, 10.006, -5.655], [-4.003, 5.994, -5.659], [-4.002, 10.01, -5.665], [0.002, 1.996, -5.665], [0.002, 6.012, -5.659], [2.001, 6.004, -4.245], [-2.001, 2.001, -4.245], [-2.001, 6.004, -4.245], [-2.001, 10.006, -4.245], [-6.004, 6.004, -4.245], [2.001, 8.005, -2.83], [-2.001, 4.002, -2.83], [-2.001, 8.005, -2.83], [-6.004, 4.002, -2.83], [-6.004, 8.005, -2.83], [-4.002, 8.005, -1.415], [0.0, 0.0, -1.415], [0.0, 4.002, -1.415], [0.0, 8.005, -1.415], [-4.002, 4.002, -1.415], [-4.002, 10.006, 0.0], [0.0, 2.001, 0.0], [0.0, 6.004, 0.0], [0.0, 10.006, 0.0], [-4.002, 6.004, 0.0], [-2.001, 6.004, 1.415], [-2.001, 10.006, 1.415], [-6.004, 6.004, 1.415], [2.001, 6.004, 1.415], [-2.001, 2.001, 1.415], [-2.001, 8.005, 2.83], [-6.004, 4.002, 2.83], [-6.004, 8.005, 2.83], [2.001, 8.005, 2.83], [-2.001, 4.002, 2.83], [0.0, 4.002, 4.245], [0.0, 8.005, 4.245], [-4.002, 4.002, 4.245], [-4.002, 8.005, 4.245], [4.002, 8.005, 4.245], [-0.002, 6.002, 5.654], [0.006, 10.006, 5.664], [-3.994, 6.001, 5.658], [-4.012, 10.006, 5.658], [-0.009, 2.0, 5.664], [-6.003, 6.005, 7.067], [-2.006, 10.0, 7.069], [1.988, 6.016, 7.082], [-1.993, 5.989, 7.085], [-2.004, 2.004, 7.111], [1.987, 4.008, 8.466], [-1.994, 7.994, 8.473], [-6.006, 4.0, 8.473], [1.999, 8.002, 8.526], [-2.008, 4.006, 8.535], [-4.01, 7.997, 9.874], [-0.028, 7.995, 9.937], [-7.981, 3.989, 9.944], [0.025, 4.007, 9.939], [-4.039, 4.012, 9.953], [-3.795, 9.953, 11.263], [-4.237, 6.047, 11.278], [0.021, 6.002, 11.329], [-0.052, 1.998, 11.372], [-3.973, 1.994, 11.395], [-1.99, 2.06, 13.51], [-2.017, 8.888, 13.514], [-5.964, 7.29, 13.548], [0.651, 7.418, 13.701], [-0.641, 4.715, 13.723], [-4.643, 3.492, 13.726], [-3.165, 6.11, 13.739], [-4.804, 10.056, 13.745], [-7.318, 4.674, 13.744], [0.021, 9.418, 15.629], [-3.978, 8.08, 15.629], [0.004, 2.734, 15.642], [2.634, 8.091, 15.652], [-2.61, 4.053, 15.656], [-2.657, 10.745, 15.664], [-1.319, 6.81, 15.676], [-5.306, 5.411, 15.669], [1.348, 5.348, 15.678], [0.68, 7.403, 17.647], [-4.655, 10.077, 17.634], [-1.985, 8.766, 17.651], [-0.648, 4.749, 17.647], [-5.978, 7.391, 17.648], [-3.311, 6.076, 17.637], [-1.987, 2.07, 17.649], [-7.334, 4.741, 17.636], [-4.64, 3.404, 17.638], [1.358, 5.402, 19.622], [-3.979, 8.079, 19.623], [-1.316, 6.746, 19.622], [0.018, 2.738, 19.619], [-5.32, 5.4, 19.619], [-2.651, 4.078, 19.623], [2.679, 8.07, 19.624], [-2.652, 10.75, 19.62], [0.024, 9.414, 19.631], [-5.977, 7.403, 21.596], [-3.324, 6.078, 21.6], [-0.645, 4.74, 21.595], [-7.339, 4.733, 21.596], [-4.651, 3.414, 21.612], [-1.978, 2.085, 21.606], [-4.65, 10.071, 21.611], [-1.963, 8.75, 21.599], [0.685, 7.396, 21.609]]}, "structure_relaxed_in_r2scan": {"lattice_angstrom": [[4.002, 8.005, 0.0], [-8.005, 4.002, 0.0], [-0.601, 4.767, 39.239]], "species": ["Ag", "Ag", "Ag", "Ag", "Ag", "Ag", "Ag", "Ag", "Ag", "Ag", "Ag", "Ag", "Ag", "Ag", "Ag", "Ag", "Ag", "Ag", "Te", "Te", "Te", "Te", "Te", "Be", "Be", "Be", "Be", "Be", "Te", "Te", "Te", "Te", "Te", "Be", "Be", "Be", "Be", "Be", "Te", "Te", "Te", "Te", "Te", "Be", "Be", "Be", "Be", "Be", "Te", "Te", "Te", "Te", "Te", "Be", "Be", "Be", "Be", "Be", "Te", "Te", "Te", "Te", "Te", "Be", "Be", "Be", "Be", "Be", "Te", "Te", "Te", "Te", "Te", "Be", "Be", "Be", "Be", "Be", "Te", "Te", "Te", "Te", "Te", "Be", "Be", "Be", "Be", "Be", "Te", "Te", "Te", "Te", "Te", "Be", "Be", "Be", "Be", "Be", "Te", "Te", "Te", "Te", "Te", "Ag", "Ag", "Ag", "Ag", "Ag", "Ag", "Ag", "Ag", "Ag", "Ag", "Ag", "Ag", "Ag", "Ag", "Ag", "Ag", "Ag", "Ag", "Ag", "Ag", "Ag", "Ag", "Ag", "Ag", "Ag", "Ag", "Ag", "Ag", "Ag", "Ag", "Ag", "Ag", "Ag", "Ag", "Ag", "Ag", "Ag", "Ag", "Ag", "Ag", "Ag", "Ag", "Ag", "Ag", "Ag"], "cartesian_positions_angstrom": [[-3.305, 3.3, -15.666], [0.625, 4.646, -15.662], [-0.793, 8.642, -15.663], [-4.71, 7.306, -15.664], [1.987, 7.353, -15.652], [-6.063, 4.587, -15.649], [-0.708, 1.965, -15.614], [-3.386, 9.988, -15.61], [-2.043, 5.977, -15.622], [-0.07, 6.782, -13.753], [-6.626, 6.642, -13.748], [2.542, 5.31, -13.729], [-4.013, 5.158, -13.748], [1.302, 9.308, -13.71], [-1.388, 10.63, -13.7], [-1.261, 3.997, -13.544], [-2.832, 7.945, -13.532], [3.968, 7.99, -13.511], [-4.003, 10.005, -11.392], [0.004, 1.984, -11.379], [-3.999, 2.014, -11.313], [-3.952, 6.19, -11.258], [-0.047, 5.786, -11.255], [-5.995, 6.03, -9.942], [1.995, 5.975, -9.945], [-1.991, 9.977, -9.935], [-2.007, 2.029, -9.932], [-2.0, 6.0, -9.868], [-6.003, 4.002, -8.525], [2.002, 8.002, -8.527], [2.003, 4.002, -8.476], [-1.998, 8.013, -8.468], [-2.002, 3.99, -8.462], [4.002, 8.004, -7.099], [-4.015, 3.993, -7.076], [0.013, 8.012, -7.079], [-4.0, 8.003, -7.064], [0.002, 4.004, -7.063], [0.0, 10.005, -5.657], [-4.004, 5.998, -5.659], [-4.003, 10.011, -5.663], [0.001, 1.995, -5.663], [0.003, 6.009, -5.659], [2.001, 6.004, -4.245], [-2.001, 2.001, -4.245], [-2.001, 6.004, -4.245], [-2.001, 10.006, -4.245], [-6.004, 6.004, -4.245], [2.001, 8.005, -2.83], [-2.001, 4.002, -2.83], [-2.001, 8.005, -2.83], [-6.004, 4.002, -2.83], [-6.004, 8.005, -2.83], [-4.002, 8.005, -1.415], [0.0, 0.0, -1.415], [0.0, 4.002, -1.415], [0.0, 8.005, -1.415], [-4.002, 4.002, -1.415], [-4.002, 10.006, 0.0], [0.0, 2.001, 0.0], [0.0, 6.004, 0.0], [0.0, 10.006, 0.0], [-4.002, 6.004, 0.0], [-2.001, 6.004, 1.415], [-2.001, 10.006, 1.415], [-6.004, 6.004, 1.415], [2.001, 6.004, 1.415], [-2.001, 2.001, 1.415], [-2.001, 8.005, 2.83], [-6.004, 4.002, 2.83], [-6.004, 8.005, 2.83], [2.001, 8.005, 2.83], [-2.001, 4.002, 2.83], [0.0, 4.002, 4.245], [0.0, 8.005, 4.245], [-4.002, 4.002, 4.245], [-4.002, 8.005, 4.245], [4.002, 8.005, 4.245], [-0.004, 6.003, 5.657], [0.003, 10.007, 5.663], [-3.999, 6.002, 5.659], [-4.009, 10.008, 5.659], [-0.008, 2.001, 5.663], [-6.004, 6.003, 7.063], [-2.004, 10.006, 7.065], [1.989, 6.016, 7.074], [-1.996, 5.991, 7.08], [-2.005, 2.004, 7.098], [1.988, 4.006, 8.462], [-1.995, 8.003, 8.468], [-6.006, 4.004, 8.477], [1.996, 8.005, 8.521], [-2.008, 4.002, 8.531], [-4.01, 8.003, 9.868], [-0.03, 7.997, 9.932], [-7.987, 3.997, 9.937], [0.028, 4.011, 9.932], [-4.036, 4.013, 9.949], [-3.815, 9.96, 11.25], [-4.22, 6.057, 11.263], [0.016, 6.005, 11.31], [-0.021, 1.997, 11.37], [-4.006, 2.003, 11.397], [-1.99, 2.068, 13.508], [-2.019, 8.872, 13.522], [-5.959, 7.304, 13.558], [0.669, 7.413, 13.692], [-0.654, 4.719, 13.713], [-4.644, 3.495, 13.734], [-3.175, 6.11, 13.746], [-4.797, 10.054, 13.758], [-7.316, 4.663, 13.74], [0.025, 9.412, 15.605], [-3.974, 8.08, 15.624], [0.009, 2.733, 15.617], [2.631, 8.102, 15.647], [-2.607, 4.049, 15.653], [-2.653, 10.746, 15.661], [-1.317, 6.821, 15.662], [-5.314, 5.409, 15.663], [1.343, 5.336, 15.669], [0.685, 7.397, 17.632], [-4.659, 10.083, 17.622], [-1.984, 8.774, 17.632], [-0.652, 4.751, 17.635], [-5.973, 7.389, 17.627], [-3.311, 6.068, 17.623], [-1.986, 2.073, 17.638], [-7.344, 4.738, 17.624], [-4.629, 3.403, 17.624], [1.365, 5.386, 19.62], [-3.97, 8.084, 19.616], [-1.33, 6.757, 19.619], [0.029, 2.746, 19.617], [-5.335, 5.389, 19.616], [-2.644, 4.084, 19.621], [2.667, 8.074, 19.622], [-2.646, 10.756, 19.621], [0.031, 9.399, 19.631], [-5.969, 7.403, 21.607], [-3.327, 6.07, 21.608], [-0.647, 4.743, 21.604], [-7.345, 4.733, 21.609], [-4.642, 3.416, 21.616], [-1.976, 2.092, 21.614], [-4.65, 10.069, 21.618], [-1.961, 8.75, 21.613], [0.688, 7.382, 21.619]]}}, {"contact_face": "(110)", "contact_strains_percent": [3.4, -2.5], "area_angstrom2": 48.1, "formula": "Ag32Be24Te27", "electron_barrier_eV": 1.96, "hole_barrier_eV": 0.45, "interface_energy_J_per_m2": 0.77, "k_mesh": [6, 4, 1], "largest_force_eV_per_angstrom": 0.031, "relaxation_settled": true, "thickest_mixed_layer_angstrom": 0.0, "contact_atoms": 32, "contact_atoms_over_3.6_angstrom_from_the_semiconductors": 22, "structure_from_the_learned_potential": {"lattice_angstrom": [[4.002, 4.002, 0.0], [-8.005, 4.002, 0.0], [-2.547, 0.454, 36.938]], "species": ["Ag", "Ag", "Ag", "Ag", "Ag", "Ag", "Ag", "Ag", "Te", "Te", "Te", "Be", "Be", "Be", "Te", "Te", "Te", "Be", "Be", "Be", "Te", "Te", "Te", "Be", "Be", "Be", "Te", "Te", "Te", "Be", "Be", "Be", "Te", "Te", "Te", "Be", "Be", "Be", "Te", "Te", "Te", "Be", "Be", "Be", "Te", "Te", "Te", "Be", "Be", "Be", "Te", "Te", "Te", "Be", "Be", "Be", "Te", "Te", "Te", "Ag", "Ag", "Ag", "Ag", "Ag", "Ag", "Ag", "Ag", "Ag", "Ag", "Ag", "Ag", "Ag", "Ag", "Ag", "Ag", "Ag", "Ag", "Ag", "Ag", "Ag", "Ag", "Ag", "Ag"], "cartesian_positions_angstrom": [[2.04, 3.987, -14.95], [0.042, 1.986, -14.922], [-2.941, 4.993, -14.818], [-4.983, 2.966, -14.792], [-5.457, 5.511, -13.58], [-2.459, 2.458, -13.568], [-3.584, 7.69, -13.291], [-0.344, 4.296, -13.294], [0.005, 1.993, -11.495], [-4.017, 2.152, -11.26], [-3.982, 5.863, -11.244], [-1.98, 1.976, -9.957], [1.983, 2.034, -9.952], [-1.996, 6.001, -9.868], [-6.03, 4.025, -8.488], [2.001, 4.005, -8.503], [-1.967, 3.979, -8.486], [-4.0, 4.004, -7.091], [3.991, 4.001, -7.072], [0.015, 4.005, -7.068], [-4.0, 6.0, -5.66], [0.001, 2.0, -5.652], [-0.0, 6.008, -5.66], [-2.001, 2.001, -4.245], [-2.001, 6.004, -4.245], [2.001, 2.001, -4.245], [-2.001, 4.002, -2.83], [-6.004, 4.002, -2.83], [2.001, 4.002, -2.83], [0.0, 0.0, -1.415], [0.0, 4.002, -1.415], [-4.002, 4.002, -1.415], [0.0, 2.001, 0.0], [0.0, 6.004, 0.0], [-4.002, 6.004, 0.0], [-2.001, 6.004, 1.415], [2.001, 2.001, 1.415], [-2.001, 2.001, 1.415], [-6.004, 4.002, 2.83], [2.001, 4.002, 2.83], [-2.001, 4.002, 2.83], [0.0, 4.002, 4.245], [-4.002, 4.002, 4.245], [0.0, 0.0, 4.245], [-0.007, 6.003, 5.659], [-4.0, 6.001, 5.659], [0.0, 2.0, 5.652], [-2.005, 1.987, 7.069], [2.001, 2.014, 7.072], [-2.004, 6.002, 7.094], [-6.029, 4.03, 8.487], [-1.981, 3.968, 8.487], [1.996, 4.002, 8.504], [-4.005, 3.996, 9.869], [-0.033, 0.017, 9.952], [0.022, 3.981, 9.959], [-3.865, 5.982, 11.246], [-0.148, 6.018, 11.258], [0.001, 1.993, 11.493], [-5.7, 5.594, 13.288], [-2.303, 2.332, 13.297], [-0.468, 4.452, 13.559], [-3.524, 7.46, 13.585], [-4.98, 2.976, 14.788], [-3.005, 4.937, 14.812], [0.004, 1.954, 14.911], [2.005, 3.957, 14.98], [-5.485, 5.427, 16.225], [-2.515, 2.472, 16.233], [-0.518, 4.463, 16.333], [-3.485, 7.437, 16.354], [-3.014, 4.949, 17.772], [2.003, 3.943, 17.823], [-4.998, 2.947, 17.729], [0.002, 1.941, 17.751], [-3.498, 7.432, 19.213], [-2.506, 2.446, 19.149], [-5.506, 5.447, 19.163], [-0.508, 4.447, 19.165], [0.006, 1.919, 20.59], [-3.026, 4.954, 20.708], [2.018, 3.923, 20.724], [-5.014, 2.959, 20.592]]}, "structure_relaxed_in_r2scan": {"lattice_angstrom": [[4.002, 4.002, 0.0], [-8.005, 4.002, 0.0], [-2.559, 0.463, 36.964]], "species": ["Ag", "Ag", "Ag", "Ag", "Ag", "Ag", "Ag", "Ag", "Te", "Te", "Te", "Be", "Be", "Be", "Te", "Te", "Te", "Be", "Be", "Be", "Te", "Te", "Te", "Be", "Be", "Be", "Te", "Te", "Te", "Be", "Be", "Be", "Te", "Te", "Te", "Be", "Be", "Be", "Te", "Te", "Te", "Be", "Be", "Be", "Te", "Te", "Te", "Be", "Be", "Be", "Te", "Te", "Te", "Be", "Be", "Be", "Te", "Te", "Te", "Ag", "Ag", "Ag", "Ag", "Ag", "Ag", "Ag", "Ag", "Ag", "Ag", "Ag", "Ag", "Ag", "Ag", "Ag", "Ag", "Ag", "Ag", "Ag", "Ag", "Ag", "Ag", "Ag", "Ag"], "cartesian_positions_angstrom": [[2.046, 3.988, -14.968], [0.047, 1.985, -14.939], [-2.934, 4.99, -14.856], [-4.975, 2.963, -14.828], [-5.448, 5.504, -13.599], [-2.458, 2.467, -13.582], [-3.578, 7.689, -13.292], [-0.338, 4.3, -13.297], [-0.002, 1.995, -11.459], [-4.006, 2.155, -11.246], [-4.005, 5.86, -11.232], [-1.982, 1.979, -9.933], [1.975, 2.029, -9.928], [-1.998, 6.001, -9.867], [-6.032, 4.021, -8.483], [1.999, 4.005, -8.486], [-1.974, 3.983, -8.48], [-4.003, 4.002, -7.086], [3.992, 3.999, -7.064], [0.009, 4.006, -7.062], [-4.002, 5.999, -5.66], [-0.0, 2.001, -5.655], [-0.001, 6.008, -5.659], [-2.001, 2.001, -4.245], [-2.001, 6.004, -4.245], [2.001, 2.001, -4.245], [-2.001, 4.002, -2.83], [-6.004, 4.002, -2.83], [2.001, 4.002, -2.83], [0.0, 0.0, -1.415], [0.0, 4.002, -1.415], [-4.002, 4.002, -1.415], [0.0, 2.001, 0.0], [0.0, 6.004, 0.0], [-4.002, 6.004, 0.0], [-2.001, 6.004, 1.415], [2.001, 2.001, 1.415], [-2.001, 2.001, 1.415], [-6.004, 4.002, 2.83], [2.001, 4.002, 2.83], [-2.001, 4.002, 2.83], [0.0, 4.002, 4.245], [-4.002, 4.002, 4.245], [0.0, 0.0, 4.245], [-0.004, 6.004, 5.66], [-3.998, 6.002, 5.661], [0.0, 2.001, 5.654], [-2.003, 1.99, 7.062], [2.004, 2.011, 7.063], [-2.001, 6.001, 7.088], [-6.02, 4.03, 8.483], [-1.981, 3.969, 8.486], [2.001, 4.003, 8.486], [-4.001, 3.997, 9.87], [-0.027, 0.02, 9.93], [0.03, 3.976, 9.936], [-3.844, 6.001, 11.231], [-0.164, 5.999, 11.246], [0.016, 1.994, 11.458], [-5.685, 5.566, 13.29], [-2.306, 2.35, 13.294], [-0.469, 4.46, 13.567], [-3.528, 7.456, 13.59], [-4.984, 2.978, 14.817], [-3.006, 4.936, 14.842], [0.005, 1.955, 14.915], [2.004, 3.955, 14.981], [-5.487, 5.437, 16.223], [-2.513, 2.469, 16.224], [-0.522, 4.47, 16.326], [-3.481, 7.438, 16.347], [-3.018, 4.96, 17.791], [2.005, 3.95, 17.832], [-4.997, 2.946, 17.745], [0.002, 1.946, 17.763], [-3.499, 7.432, 19.207], [-2.508, 2.457, 19.144], [-5.51, 5.454, 19.16], [-0.506, 4.452, 19.167], [0.001, 1.925, 20.609], [-3.027, 4.961, 20.738], [2.013, 3.929, 20.752], [-5.017, 2.967, 20.613]]}}, {"contact_face": "(100)", "contact_strains_percent": [-2.5, -2.5], "area_angstrom2": 80.1, "formula": "Ag70Be40Te45", "electron_barrier_eV": 1.98, "hole_barrier_eV": 0.43, "interface_energy_J_per_m2": 0.81, "k_mesh": [4, 4, 1], "largest_force_eV_per_angstrom": 0.034, "relaxation_settled": true, "thickest_mixed_layer_angstrom": 0.0, "contact_atoms": 70, "contact_atoms_over_3.6_angstrom_from_the_semiconductors": 50, "structure_from_the_learned_potential": {"lattice_angstrom": [[4.002, 8.005, 0.0], [-8.005, 4.002, 0.0], [2.623, 2.97, 40.266]], "species": ["Ag", "Ag", "Ag", "Ag", "Ag", "Ag", "Ag", "Ag", "Ag", "Ag", "Ag", "Ag", "Ag", "Ag", "Ag", "Ag", "Ag", "Ag", "Ag", "Ag", "Te", "Te", "Te", "Te", "Te", "Be", "Be", "Be", "Be", "Be", "Te", "Te", "Te", "Te", "Te", "Be", "Be", "Be", "Be", "Be", "Te", "Te", "Te", "Te", "Te", "Be", "Be", "Be", "Be", "Be", "Te", "Te", "Te", "Te", "Te", "Be", "Be", "Be", "Be", "Be", "Te", "Te", "Te", "Te", "Te", "Be", "Be", "Be", "Be", "Be", "Te", "Te", "Te", "Te", "Te", "Be", "Be", "Be", "Be", "Be", "Te", "Te", "Te", "Te", "Te", "Be", "Be", "Be", "Be", "Be", "Te", "Te", "Te", "Te", "Te", "Be", "Be", "Be", "Be", "Be", "Te", "Te", "Te", "Te", "Te", "Ag", "Ag", "Ag", "Ag", "Ag", "Ag", "Ag", "Ag", "Ag", "Ag", "Ag", "Ag", "Ag", "Ag", "Ag", "Ag", "Ag", "Ag", "Ag", "Ag", "Ag", "Ag", "Ag", "Ag", "Ag", "Ag", "Ag", "Ag", "Ag", "Ag", "Ag", "Ag", "Ag", "Ag", "Ag", "Ag", "Ag", "Ag", "Ag", "Ag", "Ag", "Ag", "Ag", "Ag", "Ag", "Ag", "Ag", "Ag", "Ag", "Ag"], "cartesian_positions_angstrom": [[-4.047, 11.395, -15.902], [-1.664, 8.168, -15.901], [1.18, 7.799, -15.894], [-4.475, 8.559, -15.896], [0.354, 2.201, -15.859], [0.758, 4.973, -15.856], [-5.25, 2.998, -15.849], [-4.858, 5.746, -15.83], [-2.056, 5.344, -15.814], [-2.441, 2.626, -15.812], [-0.44, 6.628, -13.856], [-0.061, 9.344, -13.847], [-2.843, 9.767, -13.845], [-3.243, 6.992, -13.796], [-1.278, 0.982, -13.78], [2.36, 6.187, -13.753], [-6.029, 7.371, -13.708], [-6.503, 4.555, -13.694], [-0.796, 3.849, -13.543], [-3.688, 4.131, -13.494], [0.017, 1.973, -11.43], [-3.984, 6.008, -11.319], [-4.001, 9.954, -11.332], [-0.038, 5.919, -11.287], [-3.977, 2.125, -11.274], [-6.003, 6.005, -9.948], [1.989, 5.983, -9.951], [-1.974, 2.001, -9.932], [-1.998, 10.029, -9.932], [-2.005, 6.007, -9.892], [2.01, 7.996, -8.516], [1.999, 3.993, -8.5], [-6.013, 4.017, -8.496], [-1.994, 8.021, -8.492], [-1.986, 3.993, -8.478], [0.009, 8.009, -7.09], [-3.998, 8.004, -7.086], [-4.002, 4.001, -7.082], [-0.007, 0.003, -7.083], [0.007, 4.002, -7.07], [0.0, 10.005, -5.662], [-4.0, 6.004, -5.662], [-4.004, 10.005, -5.663], [-0.0, 1.999, -5.657], [0.005, 6.007, -5.661], [2.001, 6.004, -4.245], [-2.001, 2.001, -4.245], [-2.001, 6.004, -4.245], [-2.001, 10.006, -4.245], [-6.004, 6.004, -4.245], [2.001, 8.005, -2.83], [-2.001, 4.002, -2.83], [-2.001, 8.005, -2.83], [-6.004, 4.002, -2.83], [-6.004, 8.005, -2.83], [-4.002, 8.005, -1.415], [0.0, 0.0, -1.415], [0.0, 4.002, -1.415], [0.0, 8.005, -1.415], [-4.002, 4.002, -1.415], [-4.002, 10.006, 0.0], [0.0, 2.001, 0.0], [0.0, 6.004, 0.0], [0.0, 10.006, 0.0], [-4.002, 6.004, 0.0], [-2.001, 6.004, 1.415], [-2.001, 10.006, 1.415], [-6.004, 6.004, 1.415], [2.001, 6.004, 1.415], [-2.001, 2.001, 1.415], [-2.001, 8.005, 2.83], [-6.004, 4.002, 2.83], [-6.004, 8.005, 2.83], [2.001, 8.005, 2.83], [-2.001, 4.002, 2.83], [0.0, 4.002, 4.245], [0.0, 8.005, 4.245], [-4.002, 4.002, 4.245], [-4.002, 8.005, 4.245], [4.002, 8.005, 4.245], [-0.005, 6.003, 5.655], [-0.006, 10.007, 5.658], [-4.005, 6.004, 5.662], [-3.998, 10.001, 5.66], [0.0, 1.998, 5.659], [1.998, 5.999, 7.071], [-2.006, 2.003, 7.077], [-6.009, 6.0, 7.086], [-2.003, 6.009, 7.084], [-2.002, 10.001, 7.092], [1.992, 7.997, 8.473], [-5.992, 3.999, 8.495], [-1.993, 4.008, 8.497], [-2.021, 7.998, 8.509], [1.988, 4.002, 8.497], [-0.002, 0.006, 9.895], [-0.009, 7.978, 9.916], [-3.986, 3.993, 9.936], [-4.031, 8.012, 9.949], [-0.004, 4.0, 9.949], [-3.899, 1.965, 11.27], [-4.112, 10.041, 11.278], [-4.025, 5.999, 11.332], [0.013, 1.987, 11.334], [-0.035, 5.993, 11.4], [-1.885, 1.594, 13.485], [1.843, 6.698, 13.527], [-1.446, 4.397, 13.698], [1.367, 3.916, 13.711], [-3.824, 7.545, 13.771], [-1.026, 7.174, 13.785], [-7.029, 5.135, 13.8], [-4.249, 4.742, 13.822], [-0.672, 9.962, 13.846], [-3.384, 10.341, 13.854], [0.618, 8.344, 15.809], [3.334, 7.958, 15.814], [-0.266, 2.756, 15.834], [-3.017, 3.148, 15.846], [-5.038, 9.146, 15.853], [0.198, 5.547, 15.851], [-2.213, 8.726, 15.894], [-5.846, 3.564, 15.899], [-5.453, 6.368, 15.899], [-2.617, 5.942, 15.9], [-1.832, 1.549, 17.991], [1.78, 6.752, 17.993], [1.366, 3.951, 18.012], [-7.05, 5.154, 18.001], [-0.62, 9.949, 17.991], [-1.01, 7.148, 18.004], [-1.427, 4.347, 18.011], [-3.433, 10.354, 17.992], [-3.829, 7.551, 18.013], [-4.234, 4.747, 18.01], [0.576, 8.352, 20.133], [0.174, 5.554, 20.138], [-0.233, 2.751, 20.14], [3.373, 7.952, 20.128], [-2.224, 8.749, 20.124], [-2.628, 5.948, 20.135], [-3.031, 3.145, 20.138], [-5.029, 9.154, 20.129], [-5.434, 6.35, 20.132], [-5.833, 3.544, 20.124], [-1.026, 7.15, 22.274], [-1.426, 4.358, 22.275], [-1.83, 1.545, 22.272], [1.776, 6.758, 22.27], [-3.827, 7.552, 22.254], [-4.231, 4.744, 22.257], [-0.632, 9.935, 22.266], [1.375, 3.966, 22.259], [-7.033, 5.149, 22.25], [-3.43, 10.344, 22.252]]}, "structure_relaxed_in_r2scan": {"lattice_angstrom": [[4.002, 8.005, 0.0], [-8.005, 4.002, 0.0], [2.576, 2.908, 40.338]], "species": ["Ag", "Ag", "Ag", "Ag", "Ag", "Ag", "Ag", "Ag", "Ag", "Ag", "Ag", "Ag", "Ag", "Ag", "Ag", "Ag", "Ag", "Ag", "Ag", "Ag", "Te", "Te", "Te", "Te", "Te", "Be", "Be", "Be", "Be", "Be", "Te", "Te", "Te", "Te", "Te", "Be", "Be", "Be", "Be", "Be", "Te", "Te", "Te", "Te", "Te", "Be", "Be", "Be", "Be", "Be", "Te", "Te", "Te", "Te", "Te", "Be", "Be", "Be", "Be", "Be", "Te", "Te", "Te", "Te", "Te", "Be", "Be", "Be", "Be", "Be", "Te", "Te", "Te", "Te", "Te", "Be", "Be", "Be", "Be", "Be", "Te", "Te", "Te", "Te", "Te", "Be", "Be", "Be", "Be", "Be", "Te", "Te", "Te", "Te", "Te", "Be", "Be", "Be", "Be", "Be", "Te", "Te", "Te", "Te", "Te", "Ag", "Ag", "Ag", "Ag", "Ag", "Ag", "Ag", "Ag", "Ag", "Ag", "Ag", "Ag", "Ag", "Ag", "Ag", "Ag", "Ag", "Ag", "Ag", "Ag", "Ag", "Ag", "Ag", "Ag", "Ag", "Ag", "Ag", "Ag", "Ag", "Ag", "Ag", "Ag", "Ag", "Ag", "Ag", "Ag", "Ag", "Ag", "Ag", "Ag", "Ag", "Ag", "Ag", "Ag", "Ag", "Ag", "Ag", "Ag", "Ag", "Ag"], "cartesian_positions_angstrom": [[-4.018, 11.421, -15.908], [-1.656, 8.182, -15.905], [1.205, 7.811, -15.905], [-4.459, 8.578, -15.896], [0.383, 2.231, -15.849], [0.776, 4.992, -15.858], [-5.232, 3.031, -15.856], [-4.844, 5.779, -15.825], [-2.047, 5.372, -15.798], [-2.408, 2.656, -15.811], [-0.42, 6.649, -13.846], [-0.042, 9.369, -13.871], [-2.828, 9.784, -13.84], [-3.228, 7.012, -13.784], [-1.26, 0.992, -13.796], [2.374, 6.215, -13.776], [-6.021, 7.4, -13.718], [-6.475, 4.565, -13.711], [-0.792, 3.851, -13.55], [-3.664, 4.139, -13.519], [-0.011, 1.951, -11.405], [-4.007, 6.004, -11.302], [-4.023, 9.934, -11.293], [-0.048, 5.904, -11.263], [-4.0, 2.088, -11.259], [-6.024, 5.991, -9.944], [1.975, 5.963, -9.926], [-1.989, 1.992, -9.925], [-2.014, 10.013, -9.917], [-2.02, 5.984, -9.888], [1.997, 7.988, -8.506], [1.991, 3.974, -8.485], [-6.026, 4.006, -8.488], [-2.006, 8.003, -8.484], [-1.997, 3.981, -8.468], [0.0, 8.001, -7.078], [-4.005, 7.997, -7.074], [-4.011, 3.996, -7.074], [-0.015, -0.002, -7.073], [-0.001, 3.993, -7.06], [-0.004, 10.001, -5.66], [-4.002, 5.998, -5.659], [-4.007, 10.002, -5.661], [-0.004, 1.995, -5.652], [0.003, 6.002, -5.658], [2.001, 6.004, -4.245], [-2.001, 2.001, -4.245], [-2.001, 6.004, -4.245], [-2.001, 10.006, -4.245], [-6.004, 6.004, -4.245], [2.001, 8.005, -2.83], [-2.001, 4.002, -2.83], [-2.001, 8.005, -2.83], [-6.004, 4.002, -2.83], [-6.004, 8.005, -2.83], [-4.002, 8.005, -1.415], [0.0, 0.0, -1.415], [0.0, 4.002, -1.415], [0.0, 8.005, -1.415], [-4.002, 4.002, -1.415], [-4.002, 10.006, 0.0], [0.0, 2.001, 0.0], [0.0, 6.004, 0.0], [0.0, 10.006, 0.0], [-4.002, 6.004, 0.0], [-2.001, 6.004, 1.415], [-2.001, 10.006, 1.415], [-6.004, 6.004, 1.415], [2.001, 6.004, 1.415], [-2.001, 2.001, 1.415], [-2.001, 8.005, 2.83], [-6.004, 4.002, 2.83], [-6.004, 8.005, 2.83], [2.001, 8.005, 2.83], [-2.001, 4.002, 2.83], [0.0, 4.002, 4.245], [0.0, 8.005, 4.245], [-4.002, 4.002, 4.245], [-4.002, 8.005, 4.245], [4.002, 8.005, 4.245], [-0.0, 6.008, 5.652], [0.0, 10.011, 5.658], [-4.001, 6.007, 5.66], [-3.997, 10.004, 5.658], [0.002, 2.001, 5.656], [2.002, 6.004, 7.06], [-1.998, 2.011, 7.067], [-6.003, 6.004, 7.072], [-1.996, 6.019, 7.07], [-1.997, 10.01, 7.077], [2.006, 8.007, 8.463], [-5.986, 4.009, 8.488], [-1.979, 4.022, 8.481], [-2.002, 8.01, 8.497], [1.992, 4.008, 8.485], [0.005, 0.026, 9.893], [0.013, 7.996, 9.908], [-3.969, 4.013, 9.913], [-4.017, 8.03, 9.923], [0.006, 4.02, 9.939], [-3.882, 1.996, 11.246], [-4.081, 10.054, 11.255], [-4.021, 6.022, 11.29], [0.044, 2.012, 11.318], [-0.015, 6.019, 11.377], [-1.874, 1.578, 13.499], [1.841, 6.704, 13.544], [-1.454, 4.384, 13.69], [1.382, 3.918, 13.715], [-3.826, 7.545, 13.788], [-1.044, 7.167, 13.766], [-7.027, 5.127, 13.795], [-4.264, 4.741, 13.811], [-0.678, 9.954, 13.834], [-3.39, 10.33, 13.859], [0.611, 8.328, 15.782], [3.322, 7.966, 15.792], [-0.272, 2.753, 15.815], [-3.012, 3.138, 15.829], [-5.056, 9.14, 15.849], [0.184, 5.533, 15.825], [-2.21, 8.712, 15.889], [-5.842, 3.566, 15.894], [-5.459, 6.362, 15.892], [-2.614, 5.923, 15.885], [-1.841, 1.535, 18.003], [1.77, 6.745, 17.987], [1.354, 3.944, 18.022], [-7.06, 5.147, 18.005], [-0.623, 9.937, 17.986], [-1.016, 7.133, 18.008], [-1.434, 4.331, 18.035], [-3.441, 10.347, 17.973], [-3.837, 7.542, 18.012], [-4.239, 4.738, 18.02], [0.564, 8.335, 20.156], [0.164, 5.54, 20.177], [-0.243, 2.735, 20.182], [3.359, 7.938, 20.145], [-2.234, 8.737, 20.127], [-2.634, 5.933, 20.167], [-3.04, 3.127, 20.174], [-5.043, 9.144, 20.138], [-5.443, 6.337, 20.155], [-5.844, 3.53, 20.134], [-1.04, 7.13, 22.326], [-1.439, 4.337, 22.345], [-1.849, 1.52, 22.326], [1.756, 6.737, 22.321], [-3.838, 7.534, 22.29], [-4.246, 4.723, 22.3], [-0.652, 9.91, 22.3], [1.363, 3.946, 22.312], [-7.048, 5.125, 22.29], [-3.449, 10.322, 22.276]]}}], "notes_on_the_results": {"notes": ["in cells 1, 2, 3 and 4 the two interfaces together are rich in the semiconductor's anions, as the search could choose among a face's endings and add atoms; a real contact with fewer to draw on could have another barrier", "the search could add or remove atoms at the chemical potentials given, as if from a reservoir, and the interface energy includes what that gained; had the two crystals been their only source, with pure elements left over, the same cells would give 0.99 J/m², or less if those elements reacted in turn"]}, "run_times": ["structure search with the learned potential PET-MAD, 4 runs (83 to 155 atoms): 435 to 685 s each on 16 vCPUs (AMD EPYC, Intel Xeon).", "r²SCAN relaxation in our DFT code, 4 runs (83 to 155 atoms): 67 to 215 s each on 16 vCPUs (AMD EPYC, Intel Xeon).", "r²SCAN single point in our DFT code (124 atoms): 1,644 s on 16 vCPUs (Intel Xeon).", "r²SCAN single point in our DFT code, 2 runs (148 to 155 atoms): 241 to 467 s each on 60 vCPUs (AMD EPYC, Intel Xeon).", "r²SCAN single point in our DFT code (83 atoms): 112 s on 16 vCPUs (Intel Xeon)."]}